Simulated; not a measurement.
{"formula": "LiFe(SeO3)2", "space_group": "I-42d", "property": "band gap", "method": {"name": "HSE06, without phonons or spin–orbit coupling", "program": "dft", "known_error": "In our tests on 44 magnetic insulators of 3d metals, HSE06 missed the measured gap, mostly an edge of absorption, by 0.7 eV on average, and was usually too wide."}, "notes": ["Excitations within a partly filled d shell can absorb light far below this gap.", "Coordinates of k are in the reciprocal axes of the conventional cell.", "The remaining notes are on the crystal's structure and ground state.", "r²SCAN+U can choose the wrong magnetic order, or give one to a crystal that really has none."], "structure": {"cell": {"a": 10.696, "c": 9.999}, "sites": [["Li", "8d", 0.0648, 0.25, 0.125], ["Fe", "8d", 0.7886, 0.25, 0.125], ["Se", "16e", 0.0541, 0.7253, 0.8403], ["O", "16e", 0.0701, 0.7094, 0.2543], ["O", "16e", 0.0814, 0.2084, 0.7901], ["O", "16e", 0.1592, 0.6828, 0.4949]], "relaxed_in": "r²SCAN+U (U = 2.5 eV on Fe)", "starting_structure": "a calculated one from the Materials Project"}, "values": {"band_gap_eV": 3.88, "gap_type": "indirect, but nearly direct", "valence_top_at": "zone-boundary point k = (0.5, 0, 0.5)", "conduction_bottom_at": "zone-boundary point k = (1, 0, 0)", "least_direct_gap_eV": 3.9, "least_direct_gap_at": "zone-boundary point k = (1, 0, 0)", "sizes_of_the_largest_moments_within_atomic_spheres_μB": {"Fe": 4.06}}, "ground_state": {"method": "r²SCAN+U", "program": "dft", "energy_above_hull_meV_per_atom": 0, "band_gap_eV": 2.86, "magnetic_order": "antiferromagnetic"}, "run_times": {"this_property": ["HSE06 single point with band energies (40 atoms, 3×3×3 k-mesh, bands at 6 k-points, spin-polarised): 2.5 min on 32 vCPUs (AMD EPYC)."]}}